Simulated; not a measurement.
{"material": "amorphous Si₇₆B₁₈Ti₆ oxide", "family": "silicate glasses and oxynitrides", "design": {"base": "Si", "second": "B", "second_percent": 18, "third": "Ti", "third_percent": 6, "fourth": null, "fourth_percent": 0, "nitrogen": 0}, "nominal_atomic_percent": {"B": 6.19, "O": 65.64, "Si": 26.12, "Ti": 2.06}, "method": "One cell of this glass, which learned potentials quenched from the melt and DFT then relaxed. One cell's values scatter about the glass's. Springs kept the hot anions from pairing. So fast a quench leaves more disorder than a real glass has, and the composition may really crystallise or unmix. VASP then calculated the cells in r²SCAN+rVV10 at one k-point, without spin. A cell counts as relaxed if no force is over 0.15 eV/Å. A learned potential proposes how the ions follow a strain or a field, and directions in which it slides are pinned. That can leave one cell's modulus a fifth too high. The moduli are Voigt's averages, an upper bound. Neighbours are counted within 1.32 times the cation's usual distance to its three nearest anions, and their means are over the cations. The mean bond length averages each kind of bond's median. The formation energy is from the elements' crystals and molecules, whose runs had their own cutoff and k-meshes, with no correction. The electrons' responses are plain r²SCAN's. The spectrum is of independent electrons on a finer mesh, with the empty bands raised by HSE06's shift. Tauc's line is fitted where α is 30,000 to 100,000 per cm, and no gap is given where it ends well below the cells' lowest transitions. The index is at 633 nm, from ε∞ in a finite field, with that spectrum's dispersion.", "check_against_measurements": {"summary": "Against measurements on dense films and bulk glasses of oxides and oxynitrides, this method's mean error, and its root-mean-square error in a change, were: density 1% low and 5% (45 cases); Young's modulus 18% low and 21% (29 cases); index 1% high and 3% (34 cases); dielectric constant κ 3% low and 37% (76 cases); Tauc gap 13% low and 23% (31 cases, and 1 with no value). Over amorphous materials of all sorts, they were 1% high and 2% for 50 bond lengths, and 1% high and 13% for 53 coordination numbers. No formation energy or thermal conductivity was compared.", "properties": {"density": {"bar": "met", "least_change_taken_as_resolved": "12%"}, "Young's modulus": {"bar": "missed, with an error in a change of 21% (23% among films), against a bar of 11% and 64% for predicting no change", "least_change_taken_as_resolved": "26%"}, "refractive index": {"bar": "missed, with an error in a change of 4.1% among films, against a bar of 3.5% and 19% for predicting no change", "least_change_taken_as_resolved": "7%"}, "dielectric constant κ": {"bar": "missed, with an error in a change of 37% (45% among films), against a bar of 15% and 90% for predicting no change", "least_change_taken_as_resolved": "57%"}, "Tauc gap": {"bar": "missed, with an error in a change of 23%, against a bar of 9% and 39% for predicting no change", "least_change_taken_as_resolved": "26%"}, "mean bond length": {"bar": "missed, with an error in a change of 2.7% among films, against a bar of 2% and 22% for predicting no change", "least_change_taken_as_resolved": "4%"}, "mean coordination number": {"bar": "missed, with an error in a change of 13% (15% among films), against a bar of 10% and 69% for predicting no change", "least_change_taken_as_resolved": "17%"}}}, "caution": "Some of these results are doubtful; see the notes after them.", "atoms_in_the_cell": {"B": 6, "O": 65, "Si": 26, "Ti": 2}, "density_g_per_cm3": 2.227, "youngs_modulus_gpa": 56.471, "mean_coordination": 3.824, "mean_bond_length_angstrom": 1.597, "formation_energy_ev_per_atom": -2.926, "static_dielectric_constant": 3.894, "refractive_index": 1.497, "bulk_modulus_gpa": 38.22, "shear_modulus_gpa": 22.521, "electronic_dielectric_constant": 2.212, "hse06_gap_between_levels_at_gamma_ev": 5.658, "failures": [], "structure_from_the_learned_potential": {"cubic_cell_side_angstrom": 11.271, "positions_angstrom": {"B": [[4.725, 9.038, 4.039], [11.082, 10.251, 10.292], [0.473, 5.172, 8.135], [10.258, 4.576, 4.378], [10.953, 2.578, 10.514], [1.973, 6.498, 9.371]], "O": [[2.415, 9.042, 2.099], [9.887, 2.156, 11.271], [5.892, 5.521, 5.729], [8.168, 1.605, 9.259], [8.476, 10.989, 4.561], [2.885, 6.556, 8.36], [2.899, 4.234, 1.339], [3.078, 10.463, 8.439], [8.335, 11.254, 0.071], [5.4, 10.057, 7.48], [1.761, 2.071, 4.681], [3.292, 5.531, 5.991], [9.946, 8.285, 7.622], [8.212, 6.074, 7.011], [1.36, 7.42, 6.335], [5.552, 3.786, 1.664], [8.973, 3.75, 7.901], [7.27, 2.321, 0.359], [0.697, 6.098, 9.109], [4.539, 1.248, 7.598], [8.619, 8.823, 1.013], [1.242, 4.033, 8.088], [4.945, 6.427, 10.395], [6.078, 5.366, 8.347], [5.187, 3.694, 10.299], [10.806, 0.772, 4.411], [3.747, 2.338, 2.921], [10.571, 5.774, 3.802], [0.767, 3.255, 11.016], [10.177, 10.147, 2.639], [10.893, 2.3, 9.175], [1.718, 1.33, 8.055], [11.006, 9.609, 0.214], [10.924, 3.431, 4.088], [10.047, 10.368, 9.394], [9.249, 4.506, 5.294], [0.399, 5.058, 1.551], [4.502, 10.138, 3.27], [6.623, 2.795, 7.483], [4.062, 8.832, 10.719], [7.7, 9.108, 9.808], [7.987, 10.348, 7.053], [6.331, 0.906, 5.697], [10.635, 9.44, 5.058], [10.779, 7.6, 1.924], [5.124, 11.159, 9.859], [2.317, 6.855, 10.629], [4.257, 4.772, 3.693], [2.224, 0.193, 2.923], [3.85, 6.991, 1.425], [11.188, 2.41, 6.519], [5.652, 9.108, 5.033], [3.839, 8.116, 6.587], [6.372, 7.719, 7.191], [6.203, 9.814, 0.589], [1.216, 2.475, 2.145], [1.005, 10.816, 9.938], [0.771, 10.176, 7.338], [3.998, 7.879, 3.86], [7.078, 4.946, 10.952], [8.681, 1.467, 6.624], [3.85, 10.991, 0.892], [4.691, 3.166, 5.759], [10.778, 5.428, 7.218], [1.712, 6.717, 3.092]], "Si": [[4.547, 11.093, 8.344], [10.161, 9.028, 1.47], [6.616, 6.137, 7.044], [1.321, 3.778, 1.191], [7.82, 0.258, 5.938], [3.243, 10.423, 2.275], [4.815, 10.201, 11.13], [8.438, 1.509, 10.852], [10.023, 10.65, 4.16], [2.257, 1.775, 3.17], [6.305, 3.59, 0.257], [4.112, 3.826, 2.377], [5.311, 8.75, 6.575], [8.142, 2.381, 7.849], [4.529, 4.73, 5.297], [5.809, 5.181, 9.903], [2.826, 6.884, 6.762], [1.59, 11.031, 8.438], [2.967, 7.607, 2.63], [0.161, 2.149, 4.95], [5.519, 2.036, 6.58], [0.225, 6.304, 2.571], [7.72, 9.747, 0.038], [0.655, 2.529, 7.947], [3.811, 7.288, 11.106], [9.303, 4.922, 6.846]], "Ti": [[8.815, 9.475, 8.409], [0.066, 8.717, 6.551]]}}, "structure_relaxed_by_dft": {"cubic_cell_side_angstrom": 11.291, "positions_angstrom": {"B": [[4.722, 9.055, 4.054], [11.106, 10.283, 10.32], [0.464, 5.18, 8.152], [10.285, 4.583, 4.394], [10.979, 2.575, 10.53], [1.954, 6.511, 9.397]], "O": [[2.415, 9.058, 2.107], [9.906, 2.146, 11.28], [5.898, 5.535, 5.732], [8.195, 1.607, 9.268], [8.505, 11.011, 4.586], [2.859, 6.56, 8.375], [2.901, 4.248, 1.343], [3.092, 10.49, 8.468], [8.339, 11.275, 0.06], [5.413, 10.067, 7.509], [1.775, 2.072, 4.685], [3.297, 5.54, 6.006], [9.975, 8.305, 7.643], [8.218, 6.076, 7.031], [1.361, 7.437, 6.348], [5.548, 3.797, 1.644], [9.005, 3.762, 7.925], [7.281, 2.336, 0.335], [0.681, 6.09, 9.148], [4.566, 1.245, 7.617], [8.653, 8.844, 1.001], [1.242, 4.044, 8.096], [4.909, 6.414, 10.4], [6.062, 5.379, 8.347], [5.18, 3.684, 10.297], [10.839, 0.77, 4.415], [3.753, 2.337, 2.91], [10.605, 5.782, 3.815], [0.767, 3.258, 11.041], [10.192, 10.163, 2.65], [10.932, 2.299, 9.189], [1.736, 1.336, 8.068], [11.042, 9.644, 0.227], [10.947, 3.432, 4.11], [10.06, 10.386, 9.429], [9.273, 4.518, 5.314], [0.4, 5.071, 1.551], [4.49, 10.157, 3.286], [6.649, 2.807, 7.499], [4.084, 8.844, 10.73], [7.716, 9.119, 9.82], [8.006, 10.386, 7.085], [6.357, 0.919, 5.716], [10.66, 9.465, 5.078], [10.807, 7.618, 1.932], [5.147, 11.176, 9.884], [2.303, 6.896, 10.649], [4.263, 4.768, 3.702], [2.223, 0.196, 2.917], [3.855, 7.011, 1.423], [11.224, 2.401, 6.532], [5.646, 9.135, 5.055], [3.849, 8.122, 6.614], [6.389, 7.733, 7.196], [6.222, 9.82, 0.591], [1.22, 2.488, 2.151], [1.004, 10.853, 9.951], [0.78, 10.191, 7.364], [4.0, 7.89, 3.868], [7.06, 4.959, 10.946], [8.712, 1.48, 6.636], [3.86, 10.999, 0.891], [4.704, 3.178, 5.783], [10.796, 5.446, 7.229], [1.719, 6.722, 3.096]], "Si": [[4.565, 11.112, 8.369], [10.194, 9.048, 1.474], [6.622, 6.148, 7.05], [1.321, 3.789, 1.19], [7.846, 0.267, 5.96], [3.243, 10.442, 2.275], [4.833, 10.213, 11.152], [8.452, 1.511, 10.865], [10.049, 10.671, 4.171], [2.262, 1.777, 3.169], [6.303, 3.596, 0.234], [4.116, 3.832, 2.376], [5.319, 8.764, 6.596], [8.172, 2.393, 7.862], [4.534, 4.738, 5.308], [5.785, 5.181, 9.899], [2.828, 6.893, 6.78], [1.604, 11.06, 8.455], [2.971, 7.62, 2.635], [0.171, 2.147, 4.961], [5.538, 2.047, 6.601], [0.227, 6.316, 2.577], [7.738, 9.761, 0.032], [0.67, 2.533, 7.958], [3.806, 7.305, 11.122], [9.322, 4.937, 6.865]], "Ti": [[8.842, 9.498, 8.431], [0.07, 8.738, 6.569]]}}, "notes_on_the_results": {"known_limit": "Over the 6 cells of amorphous Si₇₆B₁₈Ti₆ oxide, 2 of the 36 B atoms have only two neighbours. The learned potential's fast quench often leaves such atoms, so boron's coordination here, and the properties that depend on it, needn't be a real glass's."}, "run_times": ["melt and quench on the learned potential PET-MAD-S 1.6 (with VASP's single points, to correct its pressure), 6 runs (99 atoms): 7,109 to 9,586 s each on 4 vCPUs (AMD EPYC).", "r²SCAN+rVV10 relaxation in VASP, 6 runs (99 atoms): 323 to 1,065 s each on 16 vCPUs (AMD EPYC, Intel Xeon).", "r²SCAN response to a field in VASP, 4 runs (99 atoms): 1,176 to 2,073 s each on 16 vCPUs (AMD EPYC, Intel Xeon).", "r²SCAN response to a field in VASP (again, by damped steps, as the Born charges had missed their sum rule), 3 runs (99 atoms): 1,811 to 2,762 s each on 16 vCPUs (AMD EPYC).", "r²SCAN+rVV10 force constants in VASP, 4 runs (99 atoms): 562 to 1,006 s each on 16 vCPUs (AMD EPYC).", "r²SCAN+rVV10 elastic constants in VASP, 6 runs (99 atoms): 1,073 to 1,368 s each on 16 vCPUs (AMD EPYC, Intel Xeon).", "HSE06 levels in VASP, 4 runs (99 atoms): 119 to 188 s each on 16 vCPUs (AMD EPYC).", "r²SCAN optical spectrum in VASP, 4 runs (99 atoms): 424 to 794 s each on 16 vCPUs (AMD EPYC, Intel Xeon)."]}